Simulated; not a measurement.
{"formula": "Cs2AcPu2O7", "space_group": "I4/mmm", "property": "orbital make-up of the electronic states", "method": {"name": "r²SCAN+U (U = 1 eV on Pu), with Löwdin's projections of the states", "program": "dft", "known_error": "We haven't tested it with a U on an f shell, and without a U another choice of orbitals often changes a share by 10 to 60% of itself, and typically moves a centre by 0.1 eV, or by 0.3 for an early metal's d and 0.7 for a metal's p."}, "notes": ["The DFT code projects the states on free atoms' orbitals, made orthogonal by Löwdin's method, and our own script averages over energy, so counts and shares are approximate.", "A shell's centre is the mean energy of the middle 80% of its filled states, over all its element's atoms, and its marks are the means around their 10% and 90% points. Its count includes its share of the bonds, so a formally empty shell has one too.", "What a shell has below the lowest energy that is counted, as in the 2s bands of N, O and F, is left out, so its count can be short.", "Energies are from the valence-band top, and states are counted down to −12 eV, or −17 for Cs 5p. A shell may have gaps between its marks, so its centre is a mean and needn't be a level. Weight in a distant band can pull a mark far out, and the centre too.", "The U lowers the filled states of the shell that it acts on and raises the empty ones, so these figures depend on its size.", "In reality the 5f states of Pu are much changed by spin–orbit coupling and by correlation, which are left out, so their figures are only a rough guide.", "The shares of the highest filled and the lowest empty state are means over any states that are degenerate with them. Those within 0.3 eV can differ, since a flatter band nearby can outweigh that state.", "The rest of the states lies in shells that aren't named, such as most elements' outer s, or in no orbital, as between the atoms. Most metals' empty p shells aren't projected on, so their neighbours' counts and shares take in part of that weight.", "The empty d shell of Cs isn't projected on, so the other atoms' shares take in part of that weight.", "The d shells of Ac and Pu are wide enough to take in part of the neighbours' states, so their weight in the filled states can be too high.", "The f shell of Ac is empty in the free atom, so its count is mixed in from other states, and its weight in the filled states depends much on the projection.", "These states are calculated without spin–orbit coupling, which would split Cs 5p.", "The remaining notes are on the crystal's structure and ground state.", "r²SCAN+U can choose the wrong magnetic order, or give one to a crystal that really has none."], "caution": "The crystal's structure or ground state is in some doubt; see the notes after the results.", "values": {"filled_shells": {"Cs 5p": {"electrons_per_atom": 5.9, "centre_eV": -8.46, "lower_mark_eV": -8.9, "upper_mark_eV": -7.9}, "Ac 6d": {"electrons_per_atom": 1.0, "centre_eV": -3.55, "lower_mark_eV": -4.7, "upper_mark_eV": -1.9}, "Ac 5f": {"electrons_per_atom": 0.3, "centre_eV": -2.99, "lower_mark_eV": -4.6, "upper_mark_eV": -1.5}, "Pu 6d": {"electrons_per_atom": 1.5, "centre_eV": -3.85, "lower_mark_eV": -5.8, "upper_mark_eV": -2.4}, "Pu 5f": {"electrons_per_atom": 4.7, "centre_eV": -1.84, "lower_mark_eV": -3.6, "upper_mark_eV": -0.4}, "O 2p": {"electrons_per_atom": 4.7, "centre_eV": -2.94, "lower_mark_eV": -4.5, "upper_mark_eV": -1.6}}, "shares_within_0.3_eV_of_the_valence_band_top_percent": {"Pu 5f": 63, "O 2p": 29, "Pu 6d": 2, "the rest": 6}, "shares_within_0.3_eV_of_the_conduction_band_bottom_percent": {"Pu 5f": 67, "O 2p": 27, "Ac 6d": 1, "Pu 6d": 1, "the rest": 4}, "shares_of_the_highest_filled_state_percent": {"Pu 5f": 63, "O 2p": 28, "Pu 6d": 1, "the rest": 8}, "shares_of_the_lowest_empty_state_percent": {"Pu 5f": 71, "O 2p": 24, "Ac 6d": 1, "the rest": 4}, "other_spins_edge_below_the_valence_band_top_eV": 1.33, "other_spins_edge_above_the_conduction_band_bottom_eV": 1.64, "top_and_bottom_have_opposite_spins": false}, "structure": {"cell": {"a": 4.396, "c": 23.642}, "sites": [["Cs", "4e", 0, 0, 0.1933], ["Ac", "2a", 0, 0, 0], ["Pu", "4e", 0, 0, 0.4089], ["O", "2b", 0, 0, 0.5], ["O", "4e", 0, 0, 0.3236], ["O", "8g", 0, 0.5, 0.0732]], "relaxed_in": "r²SCAN+U (U = 1 eV on Pu)", "starting_structure": "a calculated one from the Alexandria database"}, "ground_state": {"method": "r²SCAN+U", "program": "dft", "energy_above_hull_meV_per_atom": 39, "magnetic_order": "ferromagnetic", "kind_of_order_is_decided_in_this_method": false}, "notes_on_the_results": {"notes": ["The highest energy at which Cs 5p holds most of the states is −8.08 eV, and the next band begins 2.90 eV above that.", "The remaining notes are on the crystal's structure and ground state.", "The ground state's moments on plutonium are the spins alone, without the orbital moments that spin–orbit coupling brings. The real moments on plutonium, and their order, may be quite different, or they may vanish.", "The magnetic order is undecided, since the lowest states are too close to rank with confidence.", "An order of the f orbitals strains the crystal by up to 0.2% and shifts atoms by up to 0.05 Å, which is averaged out in the structure that is given.", "The electrons with a U may settle in several states, and this is the lowest that a search found in this cell."]}, "run_times": {"this_property": ["r²SCAN+U single point with density of states (12 atoms, 7×7×7 k-mesh, 13×13×13 k-mesh for the density of states, spin-polarised): 5.2 min on 16 vCPUs (Intel Xeon)."]}}